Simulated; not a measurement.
{"formula": "NiCuAu4", "space_group": "C2/m", "property": "Bader charges", "method": {"name": "r²SCAN, with Bader's analysis of the density", "program": "our DFT code", "known_error": "In our tests on over 100 crystals, our DFT code's and VASP's mean charges of an element differed by 0.01 e in the median, and by about 0.3 e at most, in perchlorates, where our DFT code's match a calculation with all the electrons."}, "notes": ["A Bader charge is not an oxidation state: in a salt it's usually smaller, and in an alloy it also counts how the atoms share the space.", "Our own script averages the atoms' charges, and gives any maximum of the density on a bond between two like atoms of a non-metal or metalloid to those atoms.", "Electrons between the atoms, as in an electride, count as an atom's unless the density has a maximum there.", "The values leave out spin–orbit coupling.", "The remaining notes are on the crystal's structure and ground state.", "r²SCAN can give a metal moments that are too large, or that the real one lacks, and can choose the wrong order."], "caution": "The crystal's structure or ground state is in some doubt; see the notes after the results.", "values": {"mean_charges_e": {"Ni": 0.33, "Cu": 0.34, "Au": -0.17}, "mean_basin_volumes_Å3": {"Ni": 11.7, "Cu": 11.6, "Au": 17.6}}, "structure": {"cell": {"a": 14.031, "b": 2.856, "c": 4.99, "beta": 110.29}, "sites": [["Ni", "2a", 0, 0, 0], ["Cu", "2d", 0, 0.5, 0.5], ["Au", "4i", 0.1565, 0, 0.8217], ["Au", "4i", 0.3443, 0, 0.6803]], "relaxed_in": "r²SCAN", "starting_structure": "a calculated one from the Alexandria database"}, "ground_state": {"method": "r²SCAN", "program": "our DFT code", "energy_above_hull_meV_per_atom": 89, "magnetic_order": "ferromagnetic", "kind_of_order_is_decided_in_this_method": false}, "notes_on_the_results": {"notes": ["The remaining notes are on the crystal's structure and ground state.", "The magnetic order is undecided, since the lowest states are too close to rank with confidence."]}, "run_times": {"this_property": ["Our DFT code, r²SCAN single point with Bader charges (6 atoms, 972 k-points, spin-polarised): 2.0 min on 16 vCPUs (Intel Xeon)."]}}